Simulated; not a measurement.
{"material": "amorphous Al₀.₈Ge₀.₂O₁.₆ on GaN", "family": "amorphous insulators on GaN and silicon carbide", "design": {"channel": "GaN", "host": "Al", "guest": "Ge", "share": 0.2, "nitrogen": 0}, "what": "one periodic stack of amorphous Al₀.₈Ge₀.₂O₁.₆ and GaN(0001), with two interfaces", "formula": "Al40Ga120Ge10H18N120O89", "method": "Quenched from the melt with the learned potential PET-MAD, and partly relaxed in r²SCAN with the channel's inner planes held. The barriers use this stack's line-up, HSE06 edges for the channel, and dielectric-dependent PBE0 edges for the vibrating glass. The channel is two mirrored halves, whose backs are capped with hydrogen and face each other across a gap.", "check_against_measurements": {"summary": "Barriers for holes were compared with 18 photoemission values from three groups, mostly of simple oxides on GaN. A change of insulator within one group's values was 0.63 eV off, against 1.03 eV for predicting no change, but among the metal oxides alone it was hardly better than predicting no change. Barriers for electrons failed the same check (1.6 eV off, no better than no change), and oxynitrides, the interface's own dipole and the other properties are unchecked.", "properties": {"barrier for holes": {"bar": "missed, with an error in a change of 0.63 eV, where 0.5 was allowed and predicting no change gives 1.03", "least_change_taken_as_resolved": "0.65 eV"}}, "failed": {"barrier for electrons": "an error in a change of 1.63 eV, against a bar of 0.50 and 1.60 for predicting no change"}}, "known_limit": "Against 12 measured cases on GaN and SiC, ten of this method's conduction edges were within about 0.8 eV, as often high as low. MgO's was about 3 eV too low, and that of an oxide of Al and Ti 1.5 eV too high. So a change in the barrier for electrons between insulators was no better than predicting none.", "caveats": ["By our own rule, a cell is partly crystallised if its cations' strongest Bragg peak is over half a perfect crystal's. Glassy ones have 0.15 to 0.4 of it, and some lie between.", "The hybrid's gaps of these glasses can miss those of real films by about 2 eV either way. Silica's is 9.9 eV against a measured 8.9 (Afanas'ev and Stesmans, 2000), and MgO's barriers on GaN are 2.3 eV for holes and 0.1 for electrons, against a measured 1.2 and 2.8 (Supardan and colleagues, 2019)."], "against_photoemission": "This very pair wasn't compared. In the check's Al₂O₃ on GaN, the insulator's conduction edge over the channel's valence edge is 0.13 eV above the median of 3 series of measurements (whose values span 0.8 eV), and the barrier for holes is within 0.1 eV of the median of 2 series of measurements (whose values span 0.8 eV). This design may miss by another amount.", "quench_ps": 13.8, "partly_crystallised": false, "strongest_bragg_peak_of_the_cations": 0.205, "barriers_ev": {"electrons": 2.369, "holes": 1.27}, "r2scan_gap_at_one_k_point_ev": 1.823, "largest_force_left_ev_angstrom": 0.145, "structure_from_learned_potential": {"lattice_angstrom": [[9.567, 5.524, 0.0], [-9.567, 5.524, 0.0], [0.0, 0.0, 47.683]], "sites_fractional": [["Ga", 0.9993, 0.5005, 0.5851], ["Ga", 0.1697, 0.8459, 0.5906], ["Ga", 0.9965, 0.9988, 0.5856], ["Ga", 0.1613, 0.3288, 0.5873], ["Ga", 0.3266, 0.6564, 0.593], ["Ga", 0.328, 0.1726, 0.5903], ["Ga", 0.502, 0.5009, 0.5902], ["Ga", 0.6666, 0.829, 0.5875], ["Ga", 0.4939, 0.9987, 0.587], ["Ga", 0.6714, 0.3321, 0.5854], ["Ga", 0.8324, 0.6626, 0.588], ["Ga", 0.8304, 0.1621, 0.5857], ["N", 0.1718, 0.6748, 0.5771], ["N", 0.3321, 0.0075, 0.5748], ["N", 0.1635, 0.1654, 0.5739], ["N", 0.3327, 0.4972, 0.5763], ["N", 0.494, 0.8264, 0.5777], ["N", 0.5017, 0.3342, 0.5763], ["N", 0.666, 0.6631, 0.5746], ["N", 0.8291, 0.9956, 0.5731], ["N", 0.6632, 0.1613, 0.5732], ["N", 0.8336, 0.501, 0.5729], ["N", 0.9985, 0.8304, 0.5754], ["N", 0.9963, 0.3308, 0.5735], ["Ga", 0.1693, 0.6695, 0.535], ["Ga", 0.3327, 0.0014, 0.5341], ["Ga", 0.1671, 0.1668, 0.5335], ["Ga", 0.3339, 0.5004, 0.5347], ["Ga", 0.4987, 0.8316, 0.535], ["Ga", 0.4995, 0.3334, 0.5346], ["Ga", 0.6665, 0.6656, 0.5339], ["Ga", 0.8327, 0.9992, 0.5329], ["Ga", 0.6661, 0.1657, 0.533], ["Ga", 0.8333, 0.5006, 0.5328], ["Ga", 0.0002, 0.8323, 0.5341], ["Ga", 0.9996, 0.3327, 0.5331], ["N", 0.0, 0.5, 0.5205], ["N", 0.1667, 0.8333, 0.5205], ["N", 0.0, 0.0, 0.5205], ["N", 0.1667, 0.3333, 0.5205], ["N", 0.3333, 0.6667, 0.5205], ["N", 0.3333, 0.1667, 0.5205], ["N", 0.5, 0.5, 0.5205], ["N", 0.6667, 0.8333, 0.5205], ["N", 0.5, 0.0, 0.5205], ["N", 0.6667, 0.3333, 0.5205], ["N", 0.8333, 0.6667, 0.5205], ["N", 0.8333, 0.1667, 0.5205], ["Ga", 0.0, 0.5, 0.4795], ["Ga", 0.1667, 0.8333, 0.4795], ["Ga", 0.0, 0.0, 0.4795], ["Ga", 0.1667, 0.3333, 0.4795], ["Ga", 0.3333, 0.6667, 0.4795], ["Ga", 0.3333, 0.1667, 0.4795], ["Ga", 0.5, 0.5, 0.4795], ["Ga", 0.6667, 0.8333, 0.4795], ["Ga", 0.5, 0.0, 0.4795], ["Ga", 0.6667, 0.3333, 0.4795], ["Ga", 0.8333, 0.6667, 0.4795], ["Ga", 0.8333, 0.1667, 0.4795], ["N", 0.1667, 0.6667, 0.4661], ["N", 0.3333, 1.0, 0.4661], ["N", 0.1667, 0.1667, 0.4661], ["N", 0.3333, 0.5, 0.4661], ["N", 0.5, 0.8333, 0.4661], ["N", 0.5, 0.3333, 0.4661], ["N", 0.6667, 0.6667, 0.4661], ["N", 0.8333, 1.0, 0.4661], ["N", 0.6667, 0.1667, 0.4661], ["N", 0.8333, 0.5, 0.4661], ["N", 0.0, 0.8333, 0.4661], ["N", 1.0, 0.3333, 0.4661], ["Ga", 0.1667, 0.6667, 0.425], ["Ga", 0.3333, 1.0, 0.425], ["Ga", 0.1667, 0.1667, 0.425], ["Ga", 0.3333, 0.5, 0.425], ["Ga", 0.5, 0.8333, 0.425], ["Ga", 0.5, 0.3333, 0.425], ["Ga", 0.6667, 0.6667, 0.425], ["Ga", 0.8333, 1.0, 0.425], ["Ga", 0.6667, 0.1667, 0.425], ["Ga", 0.8333, 0.5, 0.425], ["Ga", 0.0, 0.8333, 0.425], ["Ga", 1.0, 0.3333, 0.425], ["N", 0.0, 0.5, 0.4116], ["N", 0.1667, 0.8333, 0.4116], ["N", 0.0, 0.0, 0.4116], ["N", 0.1667, 0.3333, 0.4116], ["N", 0.3333, 0.6667, 0.4116], ["N", 0.3333, 0.1667, 0.4116], ["N", 0.5, 0.5, 0.4116], ["N", 0.6667, 0.8333, 0.4116], ["N", 0.5, 0.0, 0.4116], ["N", 0.6667, 0.3333, 0.4116], ["N", 0.8333, 0.6667, 0.4116], ["N", 0.8333, 0.1667, 0.4116], ["Ga", 0.0, 0.5, 0.3705], ["Ga", 0.1667, 0.8333, 0.3705], ["Ga", 0.0, 0.0, 0.3705], ["Ga", 0.1667, 0.3333, 0.3705], ["Ga", 0.3333, 0.6667, 0.3705], ["Ga", 0.3333, 0.1667, 0.3705], ["Ga", 0.5, 0.5, 0.3705], ["Ga", 0.6667, 0.8333, 0.3705], ["Ga", 0.5, 0.0, 0.3705], ["Ga", 0.6667, 0.3333, 0.3705], ["Ga", 0.8333, 0.6667, 0.3705], ["Ga", 0.8333, 0.1667, 0.3705], ["N", 0.1667, 0.6667, 0.3571], ["N", 0.3333, 1.0, 0.3571], ["N", 0.1667, 0.1667, 0.3571], ["N", 0.3333, 0.5, 0.3571], ["N", 0.5, 0.8333, 0.3571], ["N", 0.5, 0.3333, 0.3571], ["N", 0.6667, 0.6667, 0.3571], ["N", 0.8333, 1.0, 0.3571], ["N", 0.6667, 0.1667, 0.3571], ["N", 0.8333, 0.5, 0.3571], ["N", 0.0, 0.8333, 0.3571], ["N", 1.0, 0.3333, 0.3571], ["H", 0.3333, 1.0, 0.3357], ["H", 0.1667, 0.1667, 0.3357], ["H", 0.3333, 0.5, 0.3357], ["H", 0.5, 0.8333, 0.3357], ["H", 0.6667, 0.6667, 0.3357], ["H", 0.6667, 0.1667, 0.3357], ["H", 0.8333, 0.5, 0.3357], ["H", 0.0, 0.8333, 0.3357], ["H", 1.0, 0.3333, 0.3357], ["Ga", 0.0014, 0.5017, 0.0005], ["Ga", 0.1687, 0.8397, 0.0018], ["Ga", 0.0017, 0.0027, 0.9972], ["Ga", 0.1707, 0.3429, 0.9957], ["Ga", 0.3332, 0.6696, 0.9986], ["Ga", 0.3343, 0.1704, 0.0009], ["Ga", 0.4997, 0.5048, 0.0018], ["Ga", 0.6702, 0.8369, 0.0051], ["Ga", 0.5014, 0.0055, 0.001], ["Ga", 0.6688, 0.3388, 0.0053], ["Ga", 0.8465, 0.6686, 0.9984], ["Ga", 0.8325, 0.1737, 0.9986], ["N", 0.1671, 0.6708, 0.0133], ["N", 0.3367, 0.0052, 0.0147], ["N", 0.1665, 0.1721, 0.0112], ["N", 0.3349, 0.5054, 0.0138], ["N", 0.5029, 0.8374, 0.0131], ["N", 0.4984, 0.3373, 0.015], ["N", 0.6751, 0.671, 0.0119], ["N", 0.8354, 0.0069, 0.0119], ["N", 0.667, 0.1685, 0.0148], ["N", 0.8378, 0.5048, 0.0154], ["N", 0.0015, 0.8391, 0.0143], ["N", 0.0013, 0.3336, 0.0127], ["Ga", 0.1665, 0.667, 0.0542], ["Ga", 0.3336, 0.0008, 0.055], ["Ga", 0.1662, 0.168, 0.053], ["Ga", 0.3321, 0.4998, 0.0541], ["Ga", 0.4987, 0.8331, 0.0547], ["Ga", 0.4988, 0.3332, 0.0554], ["Ga", 0.6685, 0.666, 0.0545], ["Ga", 0.8358, 0.0028, 0.0542], ["Ga", 0.6672, 0.1661, 0.0551], ["Ga", 0.8354, 0.5019, 0.0553], ["Ga", 1.0, 0.8342, 0.0543], ["Ga", 0.0009, 0.3333, 0.0536], ["N", 0.0, 0.5, 0.0679], ["N", 0.1667, 0.8333, 0.0679], ["N", 0.0, 0.0, 0.0679], ["N", 0.1667, 0.3333, 0.0679], ["N", 0.3333, 0.6667, 0.0679], ["N", 0.3333, 0.1667, 0.0679], ["N", 0.5, 0.5, 0.0679], ["N", 0.6667, 0.8333, 0.0679], ["N", 0.5, 0.0, 0.0679], ["N", 0.6667, 0.3333, 0.0679], ["N", 0.8333, 0.6667, 0.0679], ["N", 0.8333, 0.1667, 0.0679], ["Ga", 0.0, 0.5, 0.1089], ["Ga", 0.1667, 0.8333, 0.1089], ["Ga", 0.0, 0.0, 0.1089], ["Ga", 0.1667, 0.3333, 0.1089], ["Ga", 0.3333, 0.6667, 0.1089], ["Ga", 0.3333, 0.1667, 0.1089], ["Ga", 0.5, 0.5, 0.1089], ["Ga", 0.6667, 0.8333, 0.1089], ["Ga", 0.5, 0.0, 0.1089], ["Ga", 0.6667, 0.3333, 0.1089], ["Ga", 0.8333, 0.6667, 0.1089], ["Ga", 0.8333, 0.1667, 0.1089], ["N", 0.1667, 0.6667, 0.1224], ["N", 0.3333, 1.0, 0.1224], ["N", 0.1667, 0.1667, 0.1224], ["N", 0.3333, 0.5, 0.1224], ["N", 0.5, 0.8333, 0.1224], ["N", 0.5, 0.3333, 0.1224], ["N", 0.6667, 0.6667, 0.1224], ["N", 0.8333, 1.0, 0.1224], ["N", 0.6667, 0.1667, 0.1224], ["N", 0.8333, 0.5, 0.1224], ["N", 0.0, 0.8333, 0.1224], ["N", 1.0, 0.3333, 0.1224], ["Ga", 0.1667, 0.6667, 0.1634], ["Ga", 0.3333, 1.0, 0.1634], ["Ga", 0.1667, 0.1667, 0.1634], ["Ga", 0.3333, 0.5, 0.1634], ["Ga", 0.5, 0.8333, 0.1634], ["Ga", 0.5, 0.3333, 0.1634], ["Ga", 0.6667, 0.6667, 0.1634], ["Ga", 0.8333, 1.0, 0.1634], ["Ga", 0.6667, 0.1667, 0.1634], ["Ga", 0.8333, 0.5, 0.1634], ["Ga", 0.0, 0.8333, 0.1634], ["Ga", 1.0, 0.3333, 0.1634], ["N", 0.0, 0.5, 0.1768], ["N", 0.1667, 0.8333, 0.1768], ["N", 0.0, 0.0, 0.1768], ["N", 0.1667, 0.3333, 0.1768], ["N", 0.3333, 0.6667, 0.1768], ["N", 0.3333, 0.1667, 0.1768], ["N", 0.5, 0.5, 0.1768], ["N", 0.6667, 0.8333, 0.1768], ["N", 0.5, 0.0, 0.1768], ["N", 0.6667, 0.3333, 0.1768], ["N", 0.8333, 0.6667, 0.1768], ["N", 0.8333, 0.1667, 0.1768], ["Ga", 0.0, 0.5, 0.2179], ["Ga", 0.1667, 0.8333, 0.2179], ["Ga", 0.0, 0.0, 0.2179], ["Ga", 0.1667, 0.3333, 0.2179], ["Ga", 0.3333, 0.6667, 0.2179], ["Ga", 0.3333, 0.1667, 0.2179], ["Ga", 0.5, 0.5, 0.2179], ["Ga", 0.6667, 0.8333, 0.2179], ["Ga", 0.5, 0.0, 0.2179], ["Ga", 0.6667, 0.3333, 0.2179], ["Ga", 0.8333, 0.6667, 0.2179], ["Ga", 0.8333, 0.1667, 0.2179], ["N", 0.1667, 0.6667, 0.2313], ["N", 0.3333, 1.0, 0.2313], ["N", 0.1667, 0.1667, 0.2313], ["N", 0.3333, 0.5, 0.2313], ["N", 0.5, 0.8333, 0.2313], ["N", 0.5, 0.3333, 0.2313], ["N", 0.6667, 0.6667, 0.2313], ["N", 0.8333, 1.0, 0.2313], ["N", 0.6667, 0.1667, 0.2313], ["N", 0.8333, 0.5, 0.2313], ["N", 0.0, 0.8333, 0.2313], ["N", 1.0, 0.3333, 0.2313], ["H", 0.3333, 1.0, 0.2527], ["H", 0.1667, 0.1667, 0.2527], ["H", 0.3333, 0.5, 0.2527], ["H", 0.5, 0.8333, 0.2527], ["H", 0.6667, 0.6667, 0.2527], ["H", 0.6667, 0.1667, 0.2527], ["H", 0.8333, 0.5, 0.2527], ["H", 0.0, 0.8333, 0.2527], ["H", 1.0, 0.3333, 0.2527], ["O", 0.9408, 0.5638, 0.7421], ["Ge", 0.2252, 0.0155, 0.7719], ["O", 0.8785, 0.8308, 0.78], ["O", 0.3207, 0.999, 0.9121], ["O", 0.2379, 0.4978, 0.8669], ["O", 0.2006, 0.9416, 0.6759], ["O", 0.2307, 0.7583, 0.8754], ["Al", 0.7234, 0.695, 0.6475], ["O", 0.2998, 0.0377, 0.7362], ["O", 0.9502, 0.1157, 0.725], ["Ge", 0.1888, 0.8742, 0.8905], ["Al", 0.52, 0.3395, 0.9518], ["Al", 0.8066, 0.3472, 0.9479], ["O", 0.0656, 0.298, 0.7737], ["O", 0.1366, 0.9578, 0.8083], ["O", 0.4976, 0.3078, 0.7098], ["Al", 0.6645, 0.1585, 0.6369], ["O", 0.1326, 0.5622, 0.9176], ["O", 0.7727, 0.1747, 0.8656], ["O", 0.8533, 0.1157, 0.8157], ["Ge", 0.5435, 0.4307, 0.7347], ["Al", 0.0031, 0.7908, 0.7958], ["Al", 0.0709, 0.9478, 0.6503], ["Al", 0.9003, 0.2747, 0.7971], ["O", 0.7008, 0.8201, 0.6256], ["O", 0.2136, 0.7713, 0.7169], ["O", 0.5542, 0.3906, 0.8164], ["Al", 0.3626, 0.0049, 0.6537], ["O", 0.3952, 0.5559, 0.9165], ["Al", 0.6861, 0.3762, 0.903], ["O", 0.2974, 0.6005, 0.6325], ["O", 0.7819, 0.8432, 0.7205], ["O", 0.2292, 0.6155, 0.77], ["O", 0.1948, 0.9247, 0.627], ["O", 0.6748, 0.169, 0.6728], ["O", 0.5308, 0.8268, 0.7102], ["Al", 0.4255, 0.2109, 0.8175], ["Al", 0.126, 0.6604, 0.7488], ["Al", 0.7838, 0.3996, 0.7499], ["O", 0.9781, 0.506, 0.8637], ["Al", 0.4207, 0.5779, 0.6573], ["Al", 0.834, 0.4863, 0.6436], ["Al", 0.6757, 0.8485, 0.9033], ["O", 0.4893, 0.0163, 0.9621], ["O", 0.7688, 0.3668, 0.7128], ["O", 0.0972, 0.0677, 0.7615], ["Ge", 0.5938, 0.4732, 0.8476], ["Al", 0.9071, 0.9652, 0.6948], ["O", 0.9116, 0.6785, 0.9621], ["Al", 0.4796, 0.3516, 0.6502], ["Al", 0.9431, 0.5061, 0.8291], ["O", 0.1834, 0.8919, 0.9643], ["Al", 0.8851, 0.1112, 0.8539], ["O", 0.6308, 0.9446, 0.9225], ["O", 0.673, 0.3596, 0.9672], ["O", 0.0197, 0.9106, 0.7168], ["O", 0.0895, 0.1033, 0.6701], ["O", 0.1113, 0.3648, 0.6735], ["Al", 0.8025, 0.1221, 0.7434], ["Al", 0.015, 0.8462, 0.9478], ["Al", 0.8256, 0.9856, 0.6402], ["O", 0.5617, 0.7397, 0.8737], ["O", 0.0985, 0.4979, 0.7208], ["O", 0.3314, 0.6796, 0.9616], ["O", 0.3192, 0.2455, 0.6259], ["O", 0.8463, 0.4709, 0.9192], ["Al", 0.4088, 0.5777, 0.8796], ["O", 0.4336, 0.9217, 0.6759], ["Al", 0.9159, 0.9294, 0.7477], ["O", 0.3817, 0.1492, 0.7838], ["O", 0.186, 0.3798, 0.9589], ["O", 0.719, 0.3256, 0.6226], ["Al", 0.626, 0.004, 0.6918], ["O", 0.5099, 0.4879, 0.9636], ["Al", 0.2505, 0.5346, 0.9398], ["O", 0.0703, 0.1938, 0.8531], ["O", 0.7789, 0.9952, 0.6755], ["Al", 0.6113, 0.7259, 0.7104], ["Al", 0.245, 0.346, 0.8445], ["Al", 0.3619, 0.7757, 0.6986], ["O", 0.7985, 0.9442, 0.8748], ["O", 0.8088, 0.9997, 0.767], ["O", 0.6946, 0.7261, 0.9224], ["O", 0.6546, 0.2263, 0.922], ["O", 0.3729, 0.1812, 0.9615], ["O", 0.9781, 0.97, 0.96], ["Al", 0.9477, 0.4881, 0.707], ["Al", 0.1029, 0.4743, 0.6461], ["O", 0.1173, 0.325, 0.625], ["Ge", 0.1837, 0.9227, 0.7125], ["O", 0.0379, 0.4404, 0.8099], ["O", 0.3545, 0.3943, 0.6674], ["O", 0.9377, 0.6353, 0.8114], ["O", 0.9851, 0.0078, 0.6238], ["Al", 0.0033, 0.6019, 0.9338], ["O", 0.4584, 0.1883, 0.6626], ["O", 0.6649, 0.0868, 0.7235], ["O", 0.5638, 0.4176, 0.9179], ["O", 0.7904, 0.1853, 0.9609], ["O", 0.3263, 0.6084, 0.6866], ["O", 0.1245, 0.8145, 0.767], ["O", 0.8194, 0.2694, 0.7643], ["O", 0.7872, 0.1106, 0.6237], ["O", 0.9725, 0.4774, 0.9626], ["O", 0.5945, 0.6688, 0.6739], ["Al", 0.6367, 0.0776, 0.9393], ["O", 0.2448, 0.3457, 0.7268], ["O", 0.891, 0.8417, 0.6645], ["O", 0.5316, 0.5766, 0.7314], ["O", 0.1206, 0.9511, 0.8696], ["O", 0.53, 0.5273, 0.6295], ["O", 0.7293, 0.6449, 0.8524], ["O", 0.794, 0.3337, 0.8187], ["O", 0.9156, 0.9338, 0.8319], ["Al", 0.2088, 0.4484, 0.7051], ["Ge", 0.8216, 0.9415, 0.801], ["Al", 0.1098, 0.2191, 0.7458], ["O", 0.8225, 0.6319, 0.6272], ["Al", 0.1146, 0.0431, 0.8405], ["Al", 0.5527, 0.57, 0.93], ["Ge", 0.6798, 0.2317, 0.8459], ["O", 0.6684, 0.4356, 0.6643], ["O", 0.0503, 0.7723, 0.9172], ["Al", 0.3394, 0.014, 0.9476], ["Ge", 0.7187, 0.799, 0.8501], ["O", 0.6639, 0.3726, 0.8665], ["O", 0.9919, 0.4993, 0.623], ["O", 0.6606, 0.8258, 0.8176], ["Ge", 0.184, 0.4675, 0.7895], ["O", 0.5101, 0.1322, 0.8357], ["O", 0.288, 0.44, 0.8121], ["O", 0.9651, 0.5142, 0.6708], ["O", 0.4942, 0.0315, 0.6251], ["Al", 0.6193, 0.2847, 0.6885], ["O", 0.4364, 0.4499, 0.8627], ["Al", 0.1371, 0.5751, 0.8796], ["O", 0.282, 0.2036, 0.8358], ["O", 0.651, 0.4307, 0.7603], ["Ge", 0.1842, 0.2675, 0.6535]]}, "structure_after_r2scan": {"lattice_angstrom": [[9.567, 5.524, 0.0], [-9.567, 5.524, 0.0], [0.0, 0.0, 47.683]], "sites_fractional": [["Ga", 0.999, 0.4997, 0.5858], ["Ga", 0.1694, 0.8452, 0.5908], ["Ga", 0.9967, 0.9983, 0.5861], ["Ga", 0.1614, 0.3281, 0.5879], ["Ga", 0.3264, 0.6557, 0.5932], ["Ga", 0.3279, 0.1722, 0.5908], ["Ga", 0.5013, 0.5, 0.5905], ["Ga", 0.667, 0.8284, 0.588], ["Ga", 0.4938, 0.9983, 0.5875], ["Ga", 0.6716, 0.3312, 0.586], ["Ga", 0.832, 0.6615, 0.5884], ["Ga", 0.8307, 0.1614, 0.5863], ["N", 0.1714, 0.6738, 0.5772], ["N", 0.3322, 0.0072, 0.575], ["N", 0.1636, 0.165, 0.5741], ["N", 0.3322, 0.4965, 0.5764], ["N", 0.4945, 0.8262, 0.5779], ["N", 0.502, 0.3336, 0.5765], ["N", 0.6658, 0.6624, 0.5748], ["N", 0.8294, 0.9953, 0.5733], ["N", 0.6637, 0.1607, 0.5735], ["N", 0.8336, 0.5001, 0.5732], ["N", 0.998, 0.8297, 0.5755], ["N", 0.9965, 0.3302, 0.5739], ["Ga", 0.1693, 0.6696, 0.5352], ["Ga", 0.3327, 0.0015, 0.5344], ["Ga", 0.1671, 0.1669, 0.5338], ["Ga", 0.3338, 0.5003, 0.535], ["Ga", 0.4986, 0.8316, 0.5353], ["Ga", 0.4995, 0.3334, 0.5349], ["Ga", 0.6666, 0.6656, 0.5342], ["Ga", 0.8327, 0.9993, 0.5332], ["Ga", 0.6662, 0.1657, 0.5333], ["Ga", 0.8333, 0.5006, 0.5331], ["Ga", 0.0001, 0.8322, 0.5344], ["Ga", 0.9996, 0.3326, 0.5335], ["N", 0.0, 0.5, 0.5205], ["N", 0.1667, 0.8333, 0.5205], ["N", 0.0, 0.0, 0.5205], ["N", 0.1667, 0.3333, 0.5205], ["N", 0.3333, 0.6667, 0.5205], ["N", 0.3333, 0.1667, 0.5205], ["N", 0.5, 0.5, 0.5205], ["N", 0.6667, 0.8333, 0.5205], ["N", 0.5, 0.0, 0.5205], ["N", 0.6667, 0.3333, 0.5205], ["N", 0.8333, 0.6667, 0.5205], ["N", 0.8333, 0.1667, 0.5205], ["Ga", 0.0, 0.5, 0.4795], ["Ga", 0.1667, 0.8333, 0.4795], ["Ga", 0.0, 0.0, 0.4795], ["Ga", 0.1667, 0.3333, 0.4795], ["Ga", 0.3333, 0.6667, 0.4795], ["Ga", 0.3333, 0.1667, 0.4795], ["Ga", 0.5, 0.5, 0.4795], ["Ga", 0.6667, 0.8333, 0.4795], ["Ga", 0.5, 0.0, 0.4795], ["Ga", 0.6667, 0.3333, 0.4795], ["Ga", 0.8333, 0.6667, 0.4795], ["Ga", 0.8333, 0.1667, 0.4795], ["N", 0.1667, 0.6667, 0.4661], ["N", 0.3333, 1.0, 0.4661], ["N", 0.1667, 0.1667, 0.4661], ["N", 0.3333, 0.5, 0.4661], ["N", 0.5, 0.8333, 0.4661], ["N", 0.5, 0.3333, 0.4661], ["N", 0.6667, 0.6667, 0.4661], ["N", 0.8333, 1.0, 0.4661], ["N", 0.6667, 0.1667, 0.4661], ["N", 0.8333, 0.5, 0.4661], ["N", 0.0, 0.8333, 0.4661], ["N", 1.0, 0.3333, 0.4661], ["Ga", 0.1667, 0.6667, 0.425], ["Ga", 0.3333, 1.0, 0.425], ["Ga", 0.1667, 0.1667, 0.425], ["Ga", 0.3333, 0.5, 0.425], ["Ga", 0.5, 0.8333, 0.425], ["Ga", 0.5, 0.3333, 0.425], ["Ga", 0.6667, 0.6667, 0.425], ["Ga", 0.8333, 1.0, 0.425], ["Ga", 0.6667, 0.1667, 0.425], ["Ga", 0.8333, 0.5, 0.425], ["Ga", 0.0, 0.8333, 0.425], ["Ga", 1.0, 0.3333, 0.425], ["N", 0.0, 0.5, 0.4116], ["N", 0.1667, 0.8333, 0.4116], ["N", 0.0, 0.0, 0.4116], ["N", 0.1667, 0.3333, 0.4116], ["N", 0.3333, 0.6667, 0.4116], ["N", 0.3333, 0.1667, 0.4116], ["N", 0.5, 0.5, 0.4116], ["N", 0.6667, 0.8333, 0.4116], ["N", 0.5, 0.0, 0.4116], ["N", 0.6667, 0.3333, 0.4116], ["N", 0.8333, 0.6667, 0.4116], ["N", 0.8333, 0.1667, 0.4116], ["Ga", 0.0, 0.5, 0.3705], ["Ga", 0.1667, 0.8333, 0.3705], ["Ga", 0.0, 0.0, 0.3705], ["Ga", 0.1667, 0.3333, 0.3705], ["Ga", 0.3333, 0.6667, 0.3705], ["Ga", 0.3333, 0.1667, 0.3705], ["Ga", 0.5, 0.5, 0.3705], ["Ga", 0.6667, 0.8333, 0.3705], ["Ga", 0.5, 0.0, 0.3705], ["Ga", 0.6667, 0.3333, 0.3705], ["Ga", 0.8333, 0.6667, 0.3705], ["Ga", 0.8333, 0.1667, 0.3705], ["N", 0.1667, 0.6667, 0.3571], ["N", 0.3333, 1.0, 0.3571], ["N", 0.1667, 0.1667, 0.3571], ["N", 0.3333, 0.5, 0.3571], ["N", 0.5, 0.8333, 0.3571], ["N", 0.5, 0.3333, 0.3571], ["N", 0.6667, 0.6667, 0.3571], ["N", 0.8333, 1.0, 0.3571], ["N", 0.6667, 0.1667, 0.3571], ["N", 0.8333, 0.5, 0.3571], ["N", 0.0, 0.8333, 0.3571], ["N", 1.0, 0.3333, 0.3571], ["H", 0.3333, 1.0, 0.3357], ["H", 0.1667, 0.1667, 0.3357], ["H", 0.3333, 0.5, 0.3357], ["H", 0.5, 0.8333, 0.3357], ["H", 0.6667, 0.6667, 0.3357], ["H", 0.6667, 0.1667, 0.3357], ["H", 0.8333, 0.5, 0.3357], ["H", 0.0, 0.8333, 0.3357], ["H", 1.0, 0.3333, 0.3357], ["Ga", 0.0002, 0.4991, 0.0], ["Ga", 0.1683, 0.8375, 0.0017], ["Ga", 0.0009, 0.0001, 0.9969], ["Ga", 0.1702, 0.3409, 0.9957], ["Ga", 0.3323, 0.6664, 0.9982], ["Ga", 0.3341, 0.1681, 0.0005], ["Ga", 0.4998, 0.5027, 0.0012], ["Ga", 0.6696, 0.8351, 0.0051], ["Ga", 0.501, 0.0031, 0.0007], ["Ga", 0.6686, 0.3368, 0.0048], ["Ga", 0.8465, 0.6667, 0.9982], ["Ga", 0.8316, 0.1712, 0.9984], ["N", 0.1663, 0.6682, 0.013], ["N", 0.3366, 0.0035, 0.0145], ["N", 0.1665, 0.1698, 0.011], ["N", 0.3355, 0.5034, 0.0136], ["N", 0.5015, 0.8349, 0.0129], ["N", 0.4983, 0.3353, 0.0146], ["N", 0.6748, 0.669, 0.0118], ["N", 0.8354, 0.0053, 0.0119], ["N", 0.6664, 0.1667, 0.0146], ["N", 0.8373, 0.5028, 0.0152], ["N", 0.0014, 0.8373, 0.0142], ["N", 0.0003, 0.3316, 0.0126], ["Ga", 0.1663, 0.6668, 0.0539], ["Ga", 0.3336, 0.0007, 0.0548], ["Ga", 0.1662, 0.1679, 0.0528], ["Ga", 0.3321, 0.4997, 0.0539], ["Ga", 0.4985, 0.8331, 0.0545], ["Ga", 0.4987, 0.333, 0.0551], ["Ga", 0.6686, 0.6658, 0.0543], ["Ga", 0.8359, 0.0029, 0.0541], ["Ga", 0.6671, 0.166, 0.0549], ["Ga", 0.8354, 0.5018, 0.0551], ["Ga", 1.0, 0.8341, 0.0542], ["Ga", 0.0008, 0.3332, 0.0534], ["N", 0.0, 0.5, 0.0679], ["N", 0.1667, 0.8333, 0.0679], ["N", 0.0, 0.0, 0.0679], ["N", 0.1667, 0.3333, 0.0679], ["N", 0.3333, 0.6667, 0.0679], ["N", 0.3333, 0.1667, 0.0679], ["N", 0.5, 0.5, 0.0679], ["N", 0.6667, 0.8333, 0.0679], ["N", 0.5, 0.0, 0.0679], ["N", 0.6667, 0.3333, 0.0679], ["N", 0.8333, 0.6667, 0.0679], ["N", 0.8333, 0.1667, 0.0679], ["Ga", 0.0, 0.5, 0.1089], ["Ga", 0.1667, 0.8333, 0.1089], ["Ga", 0.0, 0.0, 0.1089], ["Ga", 0.1667, 0.3333, 0.1089], ["Ga", 0.3333, 0.6667, 0.1089], ["Ga", 0.3333, 0.1667, 0.1089], ["Ga", 0.5, 0.5, 0.1089], ["Ga", 0.6667, 0.8333, 0.1089], ["Ga", 0.5, 0.0, 0.1089], ["Ga", 0.6667, 0.3333, 0.1089], ["Ga", 0.8333, 0.6667, 0.1089], ["Ga", 0.8333, 0.1667, 0.1089], ["N", 0.1667, 0.6667, 0.1224], ["N", 0.3333, 1.0, 0.1224], ["N", 0.1667, 0.1667, 0.1224], ["N", 0.3333, 0.5, 0.1224], ["N", 0.5, 0.8333, 0.1224], ["N", 0.5, 0.3333, 0.1224], ["N", 0.6667, 0.6667, 0.1224], ["N", 0.8333, 1.0, 0.1224], ["N", 0.6667, 0.1667, 0.1224], ["N", 0.8333, 0.5, 0.1224], ["N", 0.0, 0.8333, 0.1224], ["N", 1.0, 0.3333, 0.1224], ["Ga", 0.1667, 0.6667, 0.1634], ["Ga", 0.3333, 1.0, 0.1634], ["Ga", 0.1667, 0.1667, 0.1634], ["Ga", 0.3333, 0.5, 0.1634], ["Ga", 0.5, 0.8333, 0.1634], ["Ga", 0.5, 0.3333, 0.1634], ["Ga", 0.6667, 0.6667, 0.1634], ["Ga", 0.8333, 1.0, 0.1634], ["Ga", 0.6667, 0.1667, 0.1634], ["Ga", 0.8333, 0.5, 0.1634], ["Ga", 0.0, 0.8333, 0.1634], ["Ga", 1.0, 0.3333, 0.1634], ["N", 0.0, 0.5, 0.1768], ["N", 0.1667, 0.8333, 0.1768], ["N", 0.0, 0.0, 0.1768], ["N", 0.1667, 0.3333, 0.1768], ["N", 0.3333, 0.6667, 0.1768], ["N", 0.3333, 0.1667, 0.1768], ["N", 0.5, 0.5, 0.1768], ["N", 0.6667, 0.8333, 0.1768], ["N", 0.5, 0.0, 0.1768], ["N", 0.6667, 0.3333, 0.1768], ["N", 0.8333, 0.6667, 0.1768], ["N", 0.8333, 0.1667, 0.1768], ["Ga", 0.0, 0.5, 0.2179], ["Ga", 0.1667, 0.8333, 0.2179], ["Ga", 0.0, 0.0, 0.2179], ["Ga", 0.1667, 0.3333, 0.2179], ["Ga", 0.3333, 0.6667, 0.2179], ["Ga", 0.3333, 0.1667, 0.2179], ["Ga", 0.5, 0.5, 0.2179], ["Ga", 0.6667, 0.8333, 0.2179], ["Ga", 0.5, 0.0, 0.2179], ["Ga", 0.6667, 0.3333, 0.2179], ["Ga", 0.8333, 0.6667, 0.2179], ["Ga", 0.8333, 0.1667, 0.2179], ["N", 0.1667, 0.6667, 0.2313], ["N", 0.3333, 1.0, 0.2313], ["N", 0.1667, 0.1667, 0.2313], ["N", 0.3333, 0.5, 0.2313], ["N", 0.5, 0.8333, 0.2313], ["N", 0.5, 0.3333, 0.2313], ["N", 0.6667, 0.6667, 0.2313], ["N", 0.8333, 1.0, 0.2313], ["N", 0.6667, 0.1667, 0.2313], ["N", 0.8333, 0.5, 0.2313], ["N", 0.0, 0.8333, 0.2313], ["N", 1.0, 0.3333, 0.2313], ["H", 0.3333, 1.0, 0.2527], ["H", 0.1667, 0.1667, 0.2527], ["H", 0.3333, 0.5, 0.2527], ["H", 0.5, 0.8333, 0.2527], ["H", 0.6667, 0.6667, 0.2527], ["H", 0.6667, 0.1667, 0.2527], ["H", 0.8333, 0.5, 0.2527], ["H", 0.0, 0.8333, 0.2527], ["H", 1.0, 0.3333, 0.2527], ["O", 0.9405, 0.5606, 0.7428], ["Ge", 0.2237, 0.0101, 0.7717], ["O", 0.8775, 0.8243, 0.7798], ["O", 0.3191, 0.9933, 0.9118], ["O", 0.2334, 0.488, 0.8668], ["O", 0.2, 0.9399, 0.6761], ["O", 0.2303, 0.7516, 0.8754], ["Al", 0.7227, 0.6929, 0.6479], ["O", 0.2995, 0.0348, 0.7361], ["O", 0.949, 0.1115, 0.7252], ["Ge", 0.1877, 0.868, 0.89], ["Al", 0.5196, 0.3349, 0.9511], ["Al", 0.8045, 0.341, 0.9472], ["O", 0.0657, 0.2934, 0.7741], ["O", 0.135, 0.9511, 0.8081], ["O", 0.4971, 0.3063, 0.7101], ["Al", 0.6646, 0.1577, 0.6374], ["O", 0.1303, 0.556, 0.9173], ["O", 0.7694, 0.1655, 0.8653], ["O", 0.8511, 0.1088, 0.8154], ["Ge", 0.5421, 0.4275, 0.7353], ["Al", 0.0023, 0.7844, 0.7955], ["Al", 0.0708, 0.9466, 0.6508], ["Al", 0.8995, 0.269, 0.7972], ["O", 0.7018, 0.8191, 0.626], ["O", 0.2135, 0.7681, 0.717], ["O", 0.5509, 0.3827, 0.8159], ["Al", 0.3623, 0.0042, 0.6542], ["O", 0.393, 0.5493, 0.916], ["Al", 0.6845, 0.3692, 0.9022], ["O", 0.2973, 0.599, 0.6328], ["O", 0.781, 0.8394, 0.7206], ["O", 0.2284, 0.6102, 0.7704], ["O", 0.1944, 0.924, 0.6271], ["O", 0.6754, 0.1682, 0.6732], ["O", 0.5305, 0.8249, 0.7103], ["Al", 0.4233, 0.2027, 0.8174], ["Al", 0.1264, 0.6564, 0.749], ["Al", 0.7833, 0.3963, 0.7504], ["O", 0.9752, 0.5003, 0.8637], ["Al", 0.4202, 0.5759, 0.6577], ["Al", 0.8339, 0.4855, 0.6443], ["Al", 0.6712, 0.8405, 0.9025], ["O", 0.488, 0.0114, 0.9618], ["O", 0.7683, 0.3666, 0.7131], ["O", 0.0967, 0.0637, 0.7614], ["Ge", 0.5901, 0.4643, 0.8471], ["Al", 0.9061, 0.9622, 0.6951], ["O", 0.9129, 0.6746, 0.9621], ["Al", 0.4785, 0.3506, 0.6507], ["Al", 0.9407, 0.4994, 0.8291], ["O", 0.1832, 0.8887, 0.9641], ["Al", 0.8826, 0.1033, 0.8535], ["O", 0.6273, 0.937, 0.922], ["O", 0.6721, 0.3549, 0.9667], ["O", 0.0183, 0.9064, 0.7167], ["O", 0.0884, 0.1017, 0.6705], ["O", 0.11, 0.363, 0.6739], ["Al", 0.8014, 0.1185, 0.7436], ["Al", 0.0147, 0.8415, 0.9475], ["Al", 0.8258, 0.9845, 0.6407], ["O", 0.5576, 0.7306, 0.8731], ["O", 0.0974, 0.4946, 0.7211], ["O", 0.3299, 0.6737, 0.9612], ["O", 0.3184, 0.2441, 0.6264], ["O", 0.844, 0.4648, 0.9186], ["Al", 0.4047, 0.5685, 0.879], ["O", 0.4337, 0.9202, 0.6761], ["Al", 0.9152, 0.9249, 0.7477], ["O", 0.3804, 0.1434, 0.7836], ["O", 0.1856, 0.3757, 0.959], ["O", 0.7198, 0.3249, 0.6231], ["Al", 0.6258, 0.0029, 0.6922], ["O", 0.5096, 0.4834, 0.963], ["Al", 0.2489, 0.5287, 0.9393], ["O", 0.0675, 0.1855, 0.8532], ["O", 0.7781, 0.9929, 0.6758], ["Al", 0.6103, 0.7235, 0.7107], ["Al", 0.2421, 0.3368, 0.8445], ["Al", 0.3619, 0.7738, 0.6987], ["O", 0.7948, 0.9361, 0.8744], ["O", 0.8071, 0.9945, 0.7667], ["O", 0.6923, 0.72, 0.9219], ["O", 0.652, 0.2194, 0.9215], ["O", 0.373, 0.1769, 0.9611], ["O", 0.9767, 0.9646, 0.9598], ["Al", 0.9473, 0.4865, 0.7076], ["Al", 0.1022, 0.4739, 0.6467], ["O", 0.1167, 0.3247, 0.6255], ["Ge", 0.1823, 0.9187, 0.7127], ["O", 0.0366, 0.4344, 0.8102], ["O", 0.3533, 0.3925, 0.6679], ["O", 0.9367, 0.6288, 0.8112], ["O", 0.9849, 0.0063, 0.6242], ["Al", 0.0008, 0.5957, 0.9332], ["O", 0.4583, 0.1877, 0.6628], ["O", 0.6638, 0.0846, 0.724], ["O", 0.5631, 0.4116, 0.9172], ["O", 0.7874, 0.1791, 0.9606], ["O", 0.3257, 0.6059, 0.6869], ["O", 0.124, 0.8098, 0.7667], ["O", 0.8198, 0.2663, 0.7644], ["O", 0.7864, 0.1088, 0.6242], ["O", 0.9695, 0.4719, 0.9622], ["O", 0.5939, 0.6665, 0.6743], ["Al", 0.6345, 0.0708, 0.9387], ["O", 0.2436, 0.3428, 0.727], ["O", 0.8904, 0.8398, 0.6647], ["O", 0.5317, 0.5745, 0.7319], ["O", 0.1181, 0.9438, 0.8693], ["O", 0.5291, 0.5259, 0.6297], ["O", 0.7247, 0.6363, 0.8523], ["O", 0.7919, 0.3268, 0.8187], ["O", 0.9125, 0.9259, 0.8317], ["Al", 0.2077, 0.446, 0.7054], ["Ge", 0.8197, 0.9346, 0.8005], ["Al", 0.1086, 0.2151, 0.7459], ["O", 0.8214, 0.63, 0.6274], ["Al", 0.1117, 0.0357, 0.8401], ["Al", 0.5508, 0.5632, 0.9292], ["Ge", 0.6768, 0.222, 0.8453], ["O", 0.6675, 0.4342, 0.6646], ["O", 0.0495, 0.7671, 0.9169], ["Al", 0.3386, 0.0095, 0.9471], ["Ge", 0.7156, 0.7913, 0.8495], ["O", 0.6619, 0.3643, 0.8659], ["O", 0.9919, 0.4991, 0.6235], ["O", 0.6576, 0.8173, 0.8169], ["Ge", 0.1837, 0.4627, 0.79], ["O", 0.5069, 0.1224, 0.8354], ["O", 0.2876, 0.4346, 0.8124], ["O", 0.9649, 0.514, 0.6714], ["O", 0.4942, 0.0321, 0.6255], ["Al", 0.6192, 0.2836, 0.6889], ["O", 0.4335, 0.4404, 0.8627], ["Al", 0.1348, 0.568, 0.8792], ["O", 0.28, 0.1952, 0.8357], ["O", 0.6491, 0.4254, 0.7608], ["Ge", 0.1829, 0.2662, 0.654]]}, "definitions": "The barrier for holes is the channel's valence edge less the insulator's, and that for electrons is the insulator's conduction edge less the channel's. By our own rule, the glass's valence edge passes over one filled level for every 20 anions, which in oxides usually puts it 0.2 to 0.7 eV under the highest, and with nitrogen can put it further. Its conduction edge passes over up to as many empty levels that are spread over fewer than ten atoms.", "run_times": ["r²SCAN and HSE06 on the channel's crystal (4 atoms): 11 s on 16 vCPUs (Intel Xeon).", "melt, quench and vibrations of the glass with PET-MAD, 6 runs (117 atoms): 2,836 to 7,201 s each on 4 vCPUs (AMD EPYC).", "r²SCAN relaxation of the glass in the DFT code, 6 runs (117 atoms): 116 to 403 s each on 16 vCPUs (AMD EPYC, Intel Xeon).", "levels of the glass in the DFT code, once with HSE06 and twice with dielectric-dependent PBE0, 6 runs (117 atoms): 180 to 620 s each on 16 vCPUs (AMD EPYC, Intel Xeon).", "melt and quench of the insulator on the channel with PET-MAD, 10 runs (307 atoms): 769 to 2,313 s each on 16 vCPUs (AMD EPYC, Intel Xeon).", "r²SCAN relaxation of the stack in the DFT code, 10 runs (397 atoms): 311 to 1,126 s each on 16 vCPUs (AMD EPYC, Intel Xeon)."]}